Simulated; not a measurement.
{"formula": "BaMnO2Se", "space_group": "Cmcm", "property": "magnetic ground state among collinear orders", "method": {"name": "r²SCAN", "program": "dft", "known_error": "On insulators without a U in our tests, it told rightly whether a magnet has a net moment or is an antiferromagnet in 124 of 135, missed measured ordered moments by 0.4 μB on average, and gave an order to 9 of 22 that really have none. Its competing phases and elements may have used one too. Put on one zero, their energies agreed within 0.13 meV per atom in nine of ten, but about one magnetic run in fifty ended in another state."}, "notes": ["The moments are spins alone, and a site's is that within a sphere whose radius is about 0.4 of its atom's shortest bond."], "caution": "Some of these results are doubtful; see the notes after them.", "structure": {"cell": {"a": 6.229, "b": 12.213, "c": 5.433}, "sites": [["Ba", "4c", 0, 0.1302, 0.25], ["Mn", "4c", 0, 0.5194, 0.25], ["O", "8e", 0.2977, 0, 0], ["Se", "4c", 0, 0.7141, 0.25]], "relaxed_in": "r²SCAN", "starting_structure": "a calculated one from the Alexandria database"}, "values": {"magnetic_order": "antiferromagnetic", "kind_of_order_is_decided_in_this_method": true, "net_moment_μB_per_formula_unit": 0.0, "site_moments_μB": {"Mn": [2.55, -2.55], "O": [0.04, -0.04, 0.0], "Se": [0.09, -0.09]}, "list_of_orders": [{"order": "the ground state's order (spins opposed in half of the Mn–Mn pairs at 2.76 Å, none at 6.23 Å, half at 6.81 Å and none at 6.85 Å)", "energy_meV_per_magnetic_atom": -7.5}, {"order": "spins opposed in half of the Mn–Mn pairs at 2.76 Å, all at 6.23 Å, half at 6.81 Å and half at 6.85 Å", "energy_meV_per_magnetic_atom": -6.4}, {"order": "spins opposed in half of the Mn–Mn pairs at 2.76 Å, none at 6.23 Å, half at 6.81 Å and all at 6.85 Å", "energy_meV_per_magnetic_atom": -6.2}, {"order": "spins opposed in all of the Mn–Mn pairs at 2.76 Å, none at 6.23 Å, all at 6.81 Å and all at 6.85 Å", "energy_meV_per_magnetic_atom": -4.9}, {"order": "parallel spins", "energy_meV_per_magnetic_atom": 0}]}, "ground_state": {"method": "r²SCAN", "program": "dft", "energy_above_hull_meV_per_atom": 99}, "notes_on_the_results": {"notes": ["By their coarse meshes of k-points, the list's energies can be several meV off.", "The crystal's relaxation moved far from the starting structure.", "Spins are opposed in half of the Mn–Mn pairs at 2.76 Å. The spins form (001) layers 2.7 Å apart, two up and two down.", "This is the lowest state found from 20 collinear starts. The list's distances and energies, per Mn, are from rougher runs with fewer k-points, on the structure relaxed from parallel spins. With the two compared states relaxed and with the full k-points, this state lies 8.3 meV per Mn below parallel spins. The list leaves out further states, from −4.5 up.", "Without a U, the gap in r²SCAN of a compound with moments on an open d shell can be several times too narrow."]}}